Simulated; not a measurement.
{"formula": "Y2Ni4Sn3", "space_group": "Cmce", "property": "relaxed structure and formation energy", "method": {"name": "r²SCAN", "program": "dft", "known_error": "On alloys and other crystals with few anions or none in our tests, it missed measured formation enthalpies by 0.05 eV per atom and volumes by 1.5% on average. Its competing phases and elements may have used any of our builds. Put on one zero, their energies agreed within 0.13 meV per atom in nine of ten, but about one magnetic run in fifty ended in another state."}, "notes": ["A learned potential took the relaxation's first steps, and DFT finished it. No distortion of lower symmetry was looked for, except any that an order of spins or orbitals brings, so the crystal may be unstable against one.", "The values with spin–orbit coupling rest on a further run, with no atom moved. All the others leave it out.", "The hull is built from a list of measured and predicted phases of these elements, in the same method. Most of those were relaxed by a learned potential and then loosely by DFT, which in a few left the potential's cell as it was.", "In our tests the cohesive energies of 22 transition metals missed by 0.4 eV per atom on average, and a compound carries its elements' errors in proportion.", "The states at the Fermi level are averaged over about 0.1 eV.", "A label such as Ni1 counts that element's sites, in the structure's order.", "The formation energy is relative to hcp Y (ferromagnetic in r²SCAN, unlike the real metal; the moments lower that metal by about 40 meV per Y atom), ferromagnetic fcc Ni and grey Sn.", "Our list of phases has no other structure of this formula, so none was compared.", "r²SCAN puts grey tin, the reference for Sn, about 0.1 eV per atom too far below white tin, the metal (against the real difference in Mehl et al., arXiv:2010.07168). So a metal's formation energy can be about 0.1 eV too high for each Sn atom, as our fit to measured intermetallics also finds, with a wide scatter. That changes its energy above the hull only where elemental Sn is a competing phase."], "structure": {"cell": {"a": 5.885, "b": 15.902, "c": 6.914}, "sites": [["Y", "8f", 0, 0.1025, 0.4137], ["Ni", "8e", 0.25, 0.4257, 0.25], ["Ni", "8f", 0, 0.1636, 0.0085], ["Sn", "4a", 0, 0, 0], ["Sn", "8e", 0.25, 0.2615, 0.25]], "relaxed_in": "r²SCAN", "before_relaxation": {"source": "a calculated one from the Alexandria database", "space_group": "Cmce", "cell": {"a": 5.951, "b": 15.979, "c": 6.985}, "sites": [["Y", "8f", 0, 0.1023, 0.4124], ["Ni", "8e", 0.25, 0.4266, 0.25], ["Ni", "8f", 0, 0.1634, 0.0091], ["Sn", "4a", 0, 0, 0], ["Sn", "8e", 0.25, 0.2615, 0.25]]}}, "values": {"formation_energy_eV_per_atom": -0.446, "energy_above_hull_meV_per_atom": 89, "cohesive_energy_eV_per_atom": 4.52, "band_gap_eV": 0.0, "states_at_fermi_level_per_eV_per_atom": 0.49, "unenhanced_sommerfeld_coefficient_mJ_per_K2_per_mol_of_atoms": 1.16, "density_g_per_cm3": 7.89, "volume_Å3_per_atom": 17.97, "magnetic_order": "none", "formation_energy_with_spin_orbit_eV_per_atom": -0.445, "band_gap_with_spin_orbit_eV": 0.0, "states_at_fermi_level_with_spin_orbit_per_eV_per_atom": 0.49, "dimensions_of_bonding": 3, "is_polar": false, "nearest_neighbours_Å": {"Ni–Sn": 2.56, "Y–Ni": 2.79}, "neighbours": {"Y": "7 Ni at 2.79 to 3.37 Å, 7 Sn at 3.14 to 3.50 Å and 1 Y at 3.47 Å", "Ni1": "3 Sn (2 at 2.56 and 1 at 2.61 Å), 4 Ni (2 at 2.72 and 2 at 2.94 Å) and 4 Y (2 at 2.79 and 2 at 3.37 Å)", "Ni2": "5 Sn (3 at 2.60 and 2 at 2.72 Å), 2 Ni at 2.72 Å and 3 Y (1 at 2.96 and 2 at 3.15 Å)", "Sn1": "6 Ni (4 at 2.56 and 2 at 2.60 Å) and 6 Y (2 at 3.29 and 4 at 3.42 Å) [icosahedron]", "Sn2": "5 Ni (2 at 2.60, 1 at 2.61 and 2 at 2.72 Å), 2 Sn at 2.94 Å and 4 Y (2 at 3.14 and 2 at 3.50 Å) [2 more Sn at 3.48 Å]"}, "lowest_mixture_of_other_formulas": [{"formula": "YNiSn", "space_group": "Pnma", "share_of_atoms": 0.625, "formation_energy_eV_per_atom": -0.708, "structure_is_from": "the Materials Project"}, {"formula": "Ni3Sn2", "space_group": "Pnma", "share_of_atoms": 0.278, "formation_energy_eV_per_atom": -0.215, "structure_is_from": "the Materials Project"}, {"formula": "YNi5Sn", "space_group": "P6_3/mmc", "share_of_atoms": 0.097, "formation_energy_eV_per_atom": -0.329, "structure_is_by_analogy": true}], "energy_above_that_mixture_meV_per_atom": 89}, "notes_on_the_results": {"notes": ["No lower state came from starting with parallel or opposed spins."]}, "run_times": {"relaxation_and_ground_state": ["The learned potential PET-OMat, first guess at the structure, which DFT may not use (18 atoms): 7 s on 4 vCPUs (AMD EPYC).", "r²SCAN single point, 2 runs (18 atoms): 27 s (36 k-points, spin-polarised) and 37 s (120 k-points, light settings) on 4 vCPUs (Intel Xeon).", "r²SCAN single point, 9 runs (18 atoms): from 19 s to 42 s (both of those: 120 k-points, spin-polarised, light settings) on 16 vCPUs (Intel Xeon), summing to 4.2 min.", "r²SCAN relaxation (18 atoms, 120 k-points, 4 steps): 20 s on 16 vCPUs (Intel Xeon).", "r²SCAN single point with band energies (18 atoms, 160 k-points, bands at 152 k-points): 37 s on 16 vCPUs (Intel Xeon).", "r²SCAN single point with density of states (18 atoms, 75 k-points, 600-point k-mesh for the density of states): 35 s on 16 vCPUs (Intel Xeon).", "r²SCAN+SOC single point with density of states (18 atoms, 75 k-points, 600-point k-mesh for the density of states): 73 s on 16 vCPUs (Intel Xeon).", "Together these used 1.9 vCPU-hours."]}}